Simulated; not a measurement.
{"formula": "Y2MgS4", "space_group": "Cmc2_1", "property": "band gap", "method": {"name": "HSE06, without phonons or spin–orbit coupling, but for the values that name the coupling", "program": "dft", "known_error": "In our tests on 150 semiconductors to which it gave 1 to 4 eV, HSE06 missed the measured gap by 0.3 eV on average, and was up to about 1 eV too narrow in ionic ones."}, "notes": ["HSE06's band edges were sought on its k-mesh, at points where the ground state's bands lie at or near their edges, and where its own levels pointed to a narrower gap. So a place that symmetry doesn't fix is usually taken from those bands, and is only rough.", "Coordinates of k are in the reciprocal axes of the conventional cell."], "caution": "The crystal's structure or ground state is in some doubt; see the notes after the results.", "values": {"band_gap_eV": 2.22, "gap_type": "indirect", "valence_top_at": "near k = (0.1, 0, 0)", "conduction_bottom_at": "zone-boundary point k = (0, 1, 0)", "least_direct_gap_eV": 2.7, "least_direct_gap_at": "near k = (0, 0.78, 0)", "band_gap_with_spin_orbit_eV": 2.21}, "measured": ["Measured on MgY2S4 (phase not stated): band gap 2.38 eV (monoclinic).", "Measured on MgY2S4 (monoclinic): band gap 2.38 eV."], "structure": {"cell": {"a": 3.784, "b": 12.481, "c": 12.851}, "sites": [["Y", "4a", 0, 0.1184, 0], ["Y", "4a", 0, 0.3612, 0.2028], ["Mg", "4a", 0, 0.3751, 0.8394], ["S", "4a", 0, 0.013, 0.7903], ["S", "4a", 0, 0.2604, 0.3896], ["S", "4a", 0, 0.2901, 0.6504], ["S", "4a", 0, 0.4633, 0.0177]], "relaxed_in": "r²SCAN", "starting_structure": "a calculated one from the Materials Project"}, "ground_state": {"method": "r²SCAN", "program": "dft", "energy_above_hull_meV_per_atom": 20, "band_gap_eV": 1.72, "magnetic_order": "none"}, "notes_on_the_results": {"notes": ["The gap with spin–orbit coupling is HSE06's, less the 0.01 eV that the coupling takes from the gap in r²SCAN on this structure.", "The remaining notes are on the crystal's structure and ground state.", "Another structure of this formula, one from the Materials Project in space group Fd-3m, lies 9 meV per atom below the crystal."]}, "run_times": {"this_property": ["HSE06 single point with band energies (14 atoms, 48 k-points, bands at 2 k-points): 22 s on 16 vCPUs (AMD EPYC).", "r²SCAN+SOC single point with band energies (14 atoms, 40 k-points, with a search for the band edges over many further k-points): 39 s on 16 vCPUs (AMD EPYC).", "Together these used 16 vCPU-minutes.", "Of these, the runs added for a study of the band edges with spin–orbit coupling (methods run: r²SCAN+SOC) used 10 vCPU-minutes.", "A calculation may also rest on runs that weren't added for it."]}}